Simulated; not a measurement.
{"formula": "RbAlF4", "space_group": "Pmmn", "property": "band gap under pressure", "method": {"name": "r²SCAN, from cells of slightly less and more volume with the shape and atoms relaxed, at 0 K", "program": "dft", "known_error": "In our tests of r²SCAN on nine mostly stiff crystals without moments, the gap's dE/d ln V was on average 1.0 eV from the measured one and its dE/dP 7 meV per GPa, though a soft crystal's error per GPa can be many times that."}, "notes": ["The remaining notes are on the crystal's structure and ground state.", "The gap of a halide in r²SCAN is typically 25 to 35% too narrow, by our tests."], "values": {"gap_slope_with_pressure_meV_per_GPa": 124, "gap_slope_with_log_volume_eV": -6.24, "least_direct_gap_slope_with_log_volume_eV": -6.76, "hydrostatic_bulk_modulus_GPa": 50.1}, "structure": {"origin_choice": 2, "cell": {"a": 7.226, "b": 7.237, "c": 6.257}, "sites": [["Rb", "2a", 0.25, 0.25, 0.4868], ["Rb", "2b", 0.25, 0.75, 0.4623], ["Al", "4c", 0, 0, 0], ["F", "4e", 0.25, 0.0404, 0.032], ["F", "4f", 0.5391, 0.25, -0.0232], ["F", "8g", 0.0239, -0.0125, 0.7205]], "relaxed_in": "r²SCAN", "starting_structure": "a measured one from the Crystallography Open Database"}, "ground_state": {"method": "r²SCAN", "program": "dft", "energy_above_hull_meV_per_atom": 0, "band_gap_eV": 8.24, "magnetic_order": "none"}, "notes_on_the_results": {"notes": ["With 2% less and more volume (steps of 0.02 in ln V), and the shape and atoms relaxed, the pressure changes by +1.07 and −0.94 GPa, which is a bulk modulus of 50.1 GPa. Each 1% of volume changes a by 0.31%, b by 0.30% and c by 0.39%.", "The r²SCAN gap changes by +126 meV when squeezed and by −123 meV when stretched, so dE/d ln V is −6.24 eV and dE/dP is 124.5 meV per GPa.", "The least direct gap changes by +137 meV when squeezed and by −133 meV when stretched, so its dE/d ln V is −6.76 eV and its dE/dP is 135.0 meV per GPa."]}, "run_times": {"this_property": ["r²SCAN relaxation in a fixed cell, 8 runs (24 atoms, 120 k-points): from 16 s (3 steps) to 27 s (4 steps) on 16 vCPUs (AMD EPYC), summing to 2.6 min.", "r²SCAN single point with band energies, 3 runs (24 atoms, 36 k-points, bands at 47 k-points): 9 to 11 s each on 16 vCPUs (AMD EPYC), summing to 29 s.", "Together these used 49 vCPU-minutes."]}}